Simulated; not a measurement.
{"formula": "Y2ScSb2", "space_group": "P4/mbm", "property": "Mössbauer parameters", "of": {"nucleus": "121Sb"}, "method": {"name": "r²SCAN+rVV10", "program": "dft", "known_error": "In our tests its isomer shifts missed 16 measured ones by 0.5 mm/s on average, and its quadrupole couplings missed 83 measured ones of various elements, three of them Sb's, by 10% in the median."}, "notes": ["The parameters are for atoms at rest. Velocities are for the γ ray of 37.13 keV. The coupling is eQVzz, for the ground level's tabulated quadrupole moment Q of −543 mb (Stone, IAEA, INDC(NDS)-0833, 2021).", "The hyperfine field rests on the calculated magnetic order, leaves out its orbital and dipolar parts, and isn't given as a value. At Sb in Pd₂MnSb it was 15% too large (Phys. Rev. C 13, OSTI 7362589).", "The isomer shift is against InSb, from the density at the nucleus by a straight line that is fitted to the measured shifts of 16 sites. In our tests that line put InSb itself at +0.47 mm/s, and not at zero. How well it ranks similar crystals hasn't been tested.", "Spin–orbit coupling is left out, which can move the gradients at and beside Sb. In our tests it moved some heavy elements' by next to nothing, and Bi's in Bi₂Se₃ by over half.", "The gradients are those of the magnetic state, whose order, uneven filling of the orbitals or slight distortion can give a site a gradient or an asymmetry that the structure's symmetry forbids.", "Where the asymmetry is near 1, the signs and Vzz's axis say little."], "caution": "The crystal's structure or ground state is in some doubt; see the notes after the results.", "structure": {"cell": {"a": 7.928, "c": 4.212}, "sites": [["Y", "4g", 0.1547, 0.6547, 0], ["Sc", "2b", 0, 0, 0.5], ["Sb", "4h", 0.3487, 0.8487, 0.5]], "relaxed_in": "r²SCAN+rVV10", "starting_structure": "a calculated one from the Alexandria database"}, "values": {"sites": {"Sb": {"isomer_shift_mm_per_s": 1.57, "quadrupole_coupling_mm_per_s": -1.55, "Vzz_1e21_V_per_m2": 3.54, "asymmetry": 0.88, "Vzz_axis": "at right angles to c", "contact_hyperfine_field_T": null}}}, "ground_state": {"method": "r²SCAN+rVV10", "program": "dft", "energy_above_hull_meV_per_atom": 80, "magnetic_order": "ferromagnetic"}, "notes_on_the_results": {"notes": ["At Sb the calculation gives a contact hyperfine field of −6.8 T, counted as positive along the crystal's net spin moment.", "By Löwdin's projections, Sb's valence shell holds 1.50 s and 3.91 p electrons, of which the p orbital along the axis of Vzz holds 1.25 electrons, and the two across it 1.33 each on average. These counts move charge from anions to cations, so they compare only between sites with like neighbours, and to about 0.03 electron. In our tests an imbalance of under 0.2 electron followed the gradient poorly. In a few test crystals an s electron was worth about −19 mm/s of shift, and a p electron +1.", "The remaining notes are on the crystal's structure and ground state.", "DFT often gives a metal weak moments that the real one lacks, so this one's may not be real."]}, "run_times": {"this_property": ["r²SCAN+rVV10 single point with electric field gradients, 2 runs (10 atoms, spin-polarised): 43 s (704 k-points) and 89 s (1,536 k-points) on 16 vCPUs (AMD EPYC).", "r²SCAN+rVV10 single point (10 atoms, 350 k-points, spin-polarised): 37 s on 16 vCPUs (AMD EPYC).", "Together these used 45 vCPU-minutes."]}}